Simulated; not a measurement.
{"formula": "Sr2YGaTe5", "space_group": "Cmc2_1", "property": "band gap under pressure", "method": {"name": "r²SCAN+rVV10, from cells of slightly less and more volume with the shape and atoms relaxed, at 0 K", "program": "dft", "known_error": "In our tests of r²SCAN on nine mostly stiff crystals without moments, the gap's dE/d ln V was on average 1.0 eV from the measured one and its dE/dP 7 meV per GPa, though a soft crystal's error per GPa can be many times that."}, "notes": ["The slopes leave out spin–orbit coupling, which can change them.", "The remaining notes are on the crystal's structure and ground state.", "Without spin–orbit coupling, a narrow gap in r²SCAN+rVV10 of a compound of Sb, Te, Hg or Tl can be too wide as well as too narrow.", "With spin–orbit coupling a gap in r²SCAN+rVV10 is usually too narrow, so it needn't be nearer the real one than the gap without."], "structure": {"cell": {"a": 4.355, "b": 19.865, "c": 13.715}, "sites": [["Sr", "4a", 0, 0.1194, 0], ["Sr", "4a", 0, 0.1249, 0.3582], ["Y", "4a", 0, 0.2048, 0.6582], ["Ga", "4a", 0, 0.4404, 0.2521], ["Te", "4a", 0, 0.0438, 0.6399], ["Te", "4a", 0, 0.2937, 0.0055], ["Te", "4a", 0, 0.3134, 0.319], ["Te", "4a", 0, 0.3555, 0.6774], ["Te", "4a", 0, 0.4981, 0.9167]], "relaxed_in": "r²SCAN+rVV10", "starting_structure": "a calculated one from the Alexandria database"}, "values": {"gap_slope_with_pressure_meV_per_GPa": -28.9, "gap_slope_with_log_volume_eV": 1.01, "least_direct_gap_slope_with_log_volume_eV": 1.01, "hydrostatic_bulk_modulus_GPa": 35.0}, "ground_state": {"method": "r²SCAN+rVV10", "program": "dft", "energy_above_hull_meV_per_atom": 9, "band_gap_eV": 0.86, "band_gap_with_spin_orbit_eV": 0.62, "magnetic_order": "none"}, "notes_on_the_results": {"notes": ["With 2% less and more volume (steps of 0.02 in ln V), and the shape and atoms relaxed, the pressure changes by +0.73 and −0.67 GPa, which is a bulk modulus of 35.0 GPa. Each 1% of volume changes a by 0.23%, b by 0.45% and c by 0.32%.", "The r²SCAN+rVV10 gap changes by −20 meV when squeezed and by +20 meV when stretched, so dE/d ln V is 1.01 eV and dE/dP is −28.9 meV per GPa.", "The gap stays direct, so the least direct gap has nearly the same slope."]}, "run_times": {"this_property": ["r²SCAN+rVV10 relaxation in a fixed cell, 8 runs (18 atoms, 80 k-points): from 25 s (1 step) to 71 s (6 steps) on 16 vCPUs (AMD EPYC), summing to 6.7 min.", "r²SCAN+rVV10 single point with band energies, 3 runs (18 atoms, 80 k-points, bands at 21 k-points): 24 to 25 s each on 16 vCPUs (AMD EPYC), summing to 74 s.", "Together these used 2.1 vCPU-hours."]}}